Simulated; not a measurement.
{"formula": "Ca2BiHfO6", "space_group": "R3", "property": "phonon spectrum", "method": {"name": "harmonic phonons by finite displacements in r²SCAN", "program": "The DFT code for the forces and phonopy 4.13 for the dynamical matrices, with our own scripts for the force constants, their interpolation and the sums", "known_error": "In our tests of r²SCAN on magnetic insulators, mostly with a U, the highest optical frequency at Γ, without any longitudinal shift, was typically 1% from the measured one and at worst 35% (17 crystals), and the entropy, which lacks the spins' part, up to 22% too low (4). Those tests had phonopy's usual interpolation, and not this one, which hasn't been tested against measurement. It's least sure for the softest sound waves, which it can make too stiff or too soft, and so for the displacements, above all in layers, chains or molecules."}, "notes": ["The force constants are from frozen waves at 8 distinct wavevectors, on a superlattice that is at least 11 Å across.", "Its magnetic state has less symmetry than its space group, as has any distortion that comes with it, which can split modes, and where it makes two kinds of one named point, the softer is listed.", "The sums over the modes are given whether or not the crystal survives to each temperature, and leave out anharmonicity, thermal expansion and the spins' part.", "An instability between the calculated wavevectors could be missed, as could a weak one to a uniform strain.", "The Debye temperature is that of a Debye spectrum with the same mean frequency, and can lie far from the usual one, which rests on the sound waves.", "Wavevectors q are in the reciprocal axes of the conventional cell.", "The vibrations are calculated without spin–orbit coupling, which can shift them with such heavy atoms.", "The remaining notes are on the crystal's structure and ground state.", "r²SCAN can choose the wrong magnetic order, or give one to a crystal that really has none."], "caution": "Some of these results are doubtful; see the notes after them.", "structure": {"cell": {"a": 5.738, "c": 14.712}, "sites": [["Ca", "3a", 0, 0, 0], ["Ca", "3a", 0, 0, 0.4976], ["Bi", "3a", 0, 0, 0.2207], ["Hf", "3a", 0, 0, 0.7184], ["O", "9b", 0.0599, 0.7201, 0.7837], ["O", "9b", 0.0696, 0.3705, 0.2885]], "relaxed_in": "r²SCAN", "starting_structure": "a calculated one from the Alexandria database"}, "values": {"has_imaginary_modes": false, "highest_frequency_cm-1": 677, "optical_frequencies_at_gamma_cm-1": [146, 153, 153, 191, 210, 210, 217, 217, 230, 231, 231, 245, 268, 268, 295, 325, 325, 339, 390, 390, 417, 439, 447, 449, 499, 499, 669], "frequencies_at_zone_boundary_cm-1": {"q = (1/2, 0, 1/2)": [75, 85, 95, 100, 115, 125, 194, 197, 200, 211, 222, 227, 233, 242, 248, 264, 297, 319, 331, 332, 363, 384, 395, 407, 450, 466, 472, 484, 499, 654], "q = (0, 1/2, 1)": [76, 84, 96, 102, 108, 140, 168, 182, 185, 204, 217, 229, 236, 267, 280, 284, 296, 307, 327, 348, 362, 373, 402, 409, 438, 444, 468, 511, 601, 677], "q = (0, 0, 3/2)": [91, 91, 97, 104, 104, 115, 185, 209, 216, 217, 222, 223, 251, 253, 254, 269, 270, 297, 355, 355, 377, 378, 412, 434, 442, 448, 449, 483, 484, 657]}, "dispersion_cm-1": {"(ζ, 0, 0)": {"ζ = 0": [0, 0, 0, 146, 153, 153, 191, 210, 210, 217, 217, 230, 231, 231, 245, 268, 268, 295, 325, 325, 339, 390, 391, 417, 439, 447, 449, 499, 499, 669], "ζ = 3/4*": [68, 73, 98, 113, 118, 127, 179, 190, 205, 212, 220, 234, 243, 253, 258, 271, 290, 310, 333, 348, 360, 385, 401, 416, 435, 456, 473, 491, 511, 662], "ζ = 3/2": [76, 84, 96, 102, 108, 140, 168, 182, 185, 204, 217, 229, 236, 267, 280, 284, 296, 307, 327, 348, 362, 373, 402, 409, 438, 444, 468, 511, 601, 677]}, "(ζ, ζ, 0)": {"ζ = 0": [0, 0, 0, 146, 153, 153, 191, 210, 210, 217, 217, 230, 231, 231, 245, 268, 268, 295, 325, 325, 339, 390, 391, 417, 439, 447, 449, 499, 499, 669], "ζ = 1/3*": [79, 87, 93, 102, 111, 120, 172, 185, 205, 210, 217, 233, 240, 255, 269, 280, 295, 315, 323, 346, 357, 369, 396, 412, 439, 453, 480, 508, 550, 666], "ζ = 1/2": [76, 84, 96, 101, 108, 140, 168, 182, 185, 204, 217, 229, 236, 267, 279, 284, 296, 307, 327, 347, 363, 372, 401, 408, 439, 445, 469, 510, 603, 676]}, "(0, 0, ζ)": {"ζ = 0": [0, 0, 0, 146, 153, 153, 191, 210, 210, 217, 217, 230, 231, 231, 245, 268, 268, 295, 325, 325, 339, 390, 391, 417, 439, 447, 449, 499, 499, 669], "ζ = 3/4*": [51, 51, 74, 130, 134, 139, 177, 213, 214, 220, 221, 230, 241, 244, 258, 265, 275, 296, 337, 338, 365, 383, 392, 432, 441, 443, 454, 484, 497, 661], "ζ = 3/2": [91, 91, 97, 104, 104, 115, 185, 209, 216, 217, 222, 223, 251, 253, 254, 269, 270, 297, 355, 355, 377, 378, 412, 434, 442, 448, 449, 483, 484, 657]}}, "density_of_states": {"bin_width_cm-1": 40, "percent_of_modes": [0, 4, 11, 4, 8, 15, 10, 7, 8, 8, 6, 7, 5, 1, 1, 0, 3]}, "mean_frequency_cm-1": 291, "mean_frequency_by_element_cm-1": {"Ca": 223, "Bi": 127, "Hf": 152, "O": 364}, "debye_temperature_of_the_mean_frequency_K": 558, "widest_gap_cm-1": 51, "branch_groups": [{"branches": 6, "range_cm-1": [0, 154], "kinetic_energy_percent": {"Bi": 39, "Hf": 35, "Ca": 14, "O": 12}}, {"branches": 23, "range_cm-1": [168, 603], "kinetic_energy_percent": {"O": 71, "Ca": 23}}, {"branches": 1, "range_cm-1": [654, 677], "kinetic_energy_percent": {"O": 98}}], "zero_point_energy_meV_per_atom": 54.1, "vibrational_free_energy_meV_per_atom": {"50 K": 54, "100 K": 52, "200 K": 41, "298 K": 22, "600 K": -75, "1000 K": -262}, "vibrational_entropy_J_per_K_mol_atoms": {"50 K": 1.5, "100 K": 5.6, "200 K": 14.9, "298 K": 22.5, "600 K": 38.3, "1000 K": 50.6}, "isochoric_heat_capacity_J_per_K_mol_atoms": {"50 K": 3.3, "100 K": 9.3, "200 K": 17.3, "298 K": 20.8, "600 K": 23.7, "1000 K": 24.5}, "isochoric_specific_heat_at_298_K_J_per_g_K": 0.368, "mean_on_site_force_constant_N_per_m": {"Ca": 131, "Bi": 268, "Hf": 317, "O": 141}, "rms_displacement_along_one_axis_at_298_K_Å": {"Ca": 0.081, "Bi": 0.065, "Hf": 0.062, "O": 0.088}, "rms_displacement_along_one_axis_at_0_K_Å": {"Ca": 0.047, "Bi": 0.028, "Hf": 0.028, "O": 0.059}, "rms_displacement_by_axis_at_298_K_Å": {"Ca": {"c": 0.087, "perpendicular to c": 0.078}, "Bi": {"c": 0.067, "perpendicular to c": 0.064}, "Hf": {"c": 0.064, "perpendicular to c": 0.061}, "O": {"c": 0.093, "perpendicular to c": 0.085}}}, "ground_state": {"method": "r²SCAN", "program": "dft", "energy_above_hull_meV_per_atom": 74, "magnetic_order": "antiferromagnetic"}, "notes_on_the_results": {"notes": ["For the interpolation, each force constant is shared among its pair's periodic images, with weights that fall as the seventh power of their distance, and the shares are then adjusted to meet Born and Huang's conditions of rotational invariance and zero stress. That leaves the modes at the superlattice's own wavevectors as they were calculated.", "No Born charges could be had, so the LO–TO splitting is left out near Γ, and the top of each band of modes may be too low. So may the highest frequency, and any gap between the bands may be too wide or not be real.", "The zone's boundary is listed only where a wave doubles the cell. The softest mode there has 56% of its kinetic energy on Bi, 21% on O and 15% on Ca. O moves furthest.", "The forces are those of its calculated antiferromagnetic order at 0 K.", "The dispersion's lines are in the reciprocal axes of the conventional cell, and run from Γ up to the wave that doubles the primitive cell. A point with * is interpolated, which is least sure for the lowest branches, and can make a real mode imaginary, or an imaginary one real. The moments make some equivalent directions unlike. Each line is only one of those, and its indices don't say which. Without the LO–TO splitting, its longitudinal modes may be too low at ζ = 0, and any interpolated point is less sure.", "The remaining notes are on the crystal's structure and ground state.", "In r²SCAN, a gap as narrow as this crystal's is often half the real one, or less.", "By the formula's charges, its Bi has a partly filled s shell, so in the real crystal those ions may split into two valences, and have no moments. In our tests the lowest forms of BaBiO₃, SrBiO₃ and BiO₂ had two Bi sites and no moments."]}, "run_times": {"this_property": ["r²SCAN single point, 280 runs (spin-polarised): from 27 s (20 atoms, 192 k-points) to 5.4 min (40 atoms, 96 k-points) on 16 vCPUs, summing to 10 h.", "PBEsol single point (20 atoms, 32 k-points, spin-polarised): 42 s on 4 vCPUs (Intel Xeon).", "PBEsol single point, 2 runs (20 atoms, spin-polarised): 20 s (192 k-points) and 51 s (360 k-points) on 16 vCPUs.", "PBEsol relaxation (20 atoms, 75 k-points, spin-polarised, 6 steps): 20 s on 16 vCPUs (AMD EPYC).", "PBEsol single point with band energies, 3 runs (20 atoms, 360 k-points, spin-polarised): from 49 s (bands at 15 k-points) to 1.8 min (bands at 121 k-points) on 16 vCPUs, summing to 3.9 min.", "phonopy, phonon spectrum and thermal properties from given force constants (10 atoms): 2 s on 4 vCPUs (AMD EPYC).", "phonopy, phonon spectrum and thermal properties from given force constants (10 atoms): 4 s on 1 vCPU (Intel Xeon).", "phonopy, phonon density of states from given force constants (10 atoms): 2 s on 1 vCPU (Intel Xeon).", "phonopy, phonon dispersion from given force constants (10 atoms): 1 s on 1 vCPU (Intel Xeon).", "Together these used 166 vCPU-hours."]}}